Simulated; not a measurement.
{"formula": "CaLa3Ga4", "space_group": "P4/mmm", "property": "plasma frequency and Fermi velocity", "method": {"name": "r²SCAN", "program": "The DFT code and BoltzTraP2 26.3.1", "known_error": "In our tests on 28 metals, its plasma frequencies missed the measured ones by 13% in the median and were mostly too high, most of all in the magnets Fe and FeSn, at 1.7 and 2.6 times the measured."}, "notes": ["BoltzTraP2 interpolated the bands from 11664 irreducible k-points. The sums over the Fermi surface are at 300 K, without spin–orbit coupling. The plasma frequency is Drude's, unscreened. All electrons are taken to have one mean free path λ, which isn't calculated. Correlations that make electrons heavier are left out."], "values": {"plasma_frequency_eV": 3.58, "rms_fermi_velocity_1e5_m_per_s": 4.39, "resistivity_times_mean_free_path_1e-16_ohm_m2": 19.1, "lowest_plasma_frequency_eV": 3.48, "highest_plasma_frequency_eV": 3.77, "resistivity_times_mean_free_path_along_best_axis_1e-16_ohm_m2": 17.4, "resistivity_times_mean_free_path_along_worst_axis_1e-16_ohm_m2": 20.1}, "structure": {"cell": {"a": 5.277, "c": 7.559}, "sites": [["Ca", "1a", 0, 0, 0], ["La", "1b", 0, 0, 0.5], ["La", "1c", 0.5, 0.5, 0], ["La", "1d", 0.5, 0.5, 0.5], ["Ga", "4i", 0, 0.5, 0.2433]], "relaxed_in": "r²SCAN", "starting_structure": "a calculated one from the Alexandria database"}, "ground_state": {"method": "r²SCAN", "program": "dft", "energy_above_hull_meV_per_atom": 89, "magnetic_order": "none"}, "notes_on_the_results": {"notes": ["The plasma frequency is 3.48 eV in the ab plane and 3.77 along c, with a root mean square of 3.58. On their own k-mesh, these sums have 0.67 states per eV and atom at the Fermi level.", "The resistivity times λ is 20.1 × 10⁻¹⁶ Ω m² in the ab plane and 17.4 along c, with a harmonic mean of 19.1."]}, "run_times": {"this_property": ["r²SCAN single point with band energies, 2 runs (8 atoms, 216 k-points): 15 s (bands at 50 k-points) and 21 s (bands at 105 k-points) on 4 vCPUs (AMD EPYC).", "r²SCAN single point with band energies, 16 runs (8 atoms, 216 k-points): from 13 s (bands at 250 k-points) to 53 s (bands at 2,333 k-points) on 16 vCPUs (AMD EPYC), summing to 8.0 min.", "BoltzTraP2, band interpolation and Boltzmann transport, 5 runs (8 atoms): from 4 s (5 bands, 50 irreducible k-points) to 20 s (8 bands, 1,620 irreducible k-points) on 4 vCPUs (Intel Xeon), summing to 42 s.", "BoltzTraP2, band interpolation and Boltzmann transport, 2 runs (8 atoms, 8 bands): 86 s (4,275 irreducible k-points) and 10 min (11,664 irreducible k-points) on 32 vCPUs (AMD EPYC).", "Together these used 8.6 vCPU-hours."]}}